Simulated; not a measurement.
{"formula": "CaLaRh4", "space_group": "F-43m", "property": "relaxed structure and formation energy", "method": {"name": "r²SCAN", "program": "dft", "known_error": "On alloys and other crystals with few anions or none in our tests, it missed measured formation enthalpies by 0.05 eV per atom and volumes by 1.5% on average. Its competing phases and elements may have used one too. Put on one zero, their energies agreed within 0.13 meV per atom in nine of ten, but about one magnetic run in fifty ended in another state."}, "notes": ["A learned potential took the relaxation's first steps, and DFT finished it. No distortion of lower symmetry was looked for, except any that an order of spins or orbitals brings, so the crystal may be unstable against one.", "The hull is built from a list of measured and predicted phases of these elements, in the same method. Most of those were relaxed by a learned potential and then loosely by DFT, which in a few left the potential's cell as it was.", "In our tests the cohesive energies of 22 transition metals missed by 0.4 eV per atom on average, and a compound carries its elements' errors in proportion.", "The states at the Fermi level are averaged over about 0.1 eV.", "The formation energy is relative to fcc Ca, double hcp La and fcc Rh.", "Our list of phases has no other structure of this formula, so none was compared."], "structure": {"cell": {"a": 7.592}, "sites": [["Ca", "4a", 0, 0, 0], ["La", "4c", 0.25, 0.25, 0.25], ["Rh", "16e", 0.6253, 0.6253, 0.6253]], "relaxed_in": "r²SCAN", "before_relaxation": {"source": "a calculated one from the Alexandria database", "space_group": "F-43m", "cell": {"a": 7.652}, "sites": [["Ca", "4a", 0, 0, 0], ["La", "4c", 0.25, 0.25, 0.25], ["Rh", "16e", 0.6252, 0.6252, 0.6252]]}}, "values": {"formation_energy_eV_per_atom": -0.591, "energy_above_hull_meV_per_atom": 0, "cohesive_energy_eV_per_atom": 5.22, "band_gap_eV": 0.0, "states_at_fermi_level_per_eV_per_atom": 0.72, "unenhanced_sommerfeld_coefficient_mJ_per_K2_per_mol_of_atoms": 1.69, "density_g_per_cm3": 8.96, "volume_Å3_per_atom": 18.23, "magnetic_order": "none", "dimensions_of_bonding": 3, "is_polar": false, "nearest_neighbours_Å": {"Rh–Rh": 2.68, "Ca–Rh": 3.15, "La–Rh": 3.15}, "neighbours": {"Ca": "12 Rh at 3.15 Å and 4 La at 3.29 Å", "La": "12 Rh at 3.15 Å and 4 Ca at 3.29 Å", "Rh": "6 Rh (3 at 2.68 and 3 at 2.69 Å), 3 Ca at 3.15 Å and 3 La at 3.15 Å [icosahedron]"}, "lowest_mixture_of_other_formulas": [{"formula": "CaLa3Rh8", "space_group": "R3m", "share_of_atoms": 0.667, "formation_energy_eV_per_atom": -0.662, "structure_is_from": "Alexandria"}, {"formula": "CaRh2", "space_group": "P6_3/mmc", "share_of_atoms": 0.333, "formation_energy_eV_per_atom": -0.448, "structure_is_by_analogy": true}], "energy_above_that_mixture_meV_per_atom": 0}, "notes_on_the_results": {"notes": ["The relaxed crystal is itself among the listed phases, one from Alexandria.", "No lower state came from starting with parallel or opposed spins."]}, "run_times": {"relaxation_and_ground_state": ["The learned potential PET-MAD, first guess at the structure, which DFT may not use (6 atoms): 10 s on 4 vCPUs (Intel Xeon).", "r²SCAN single point, 16 runs: from 6 s (6 atoms, 432 k-points, light settings) to 32 s (12 atoms, 216 k-points, spin-polarised, light settings) on 4 vCPUs (AMD EPYC), summing to 4.3 min.", "r²SCAN single point, 2 runs (12 atoms, 216 k-points, spin-polarised, light settings): 12 to 15 s each on 16 vCPUs (AMD EPYC).", "r²SCAN relaxation (6 atoms, 7×7×7 k-mesh, 4 steps): 13 s on 4 vCPUs (AMD EPYC).", "r²SCAN single point with band energies (6 atoms, 432 k-points, bands at 72 k-points): 11 s on 4 vCPUs (AMD EPYC).", "Together these used 27 vCPU-minutes."]}}